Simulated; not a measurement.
{"material": "ZrPd₃ on AlN(0001)", "family": "contacts to nitride semiconductors", "design": {"semiconductor": "AlN", "face": "(0001)", "contact": "ZrPd3"}, "name": "ZrPd₃ on AlN(0001)", "semiconductor": "AlN", "semiconductor_face": "(0001)", "contact": "ZrPd3", "contact_structure": "relaxed from COD 1523504", "contact_space_group": "P6_3/mmc", "spin": "none, so any magnetic order is left out", "terminating_element": null, "segregated_element": null, "method": "Periodic cells of alternating semiconductor and contact, each with two interfaces and its own orientation of the contact, which takes the strain. The learned potential PET-MAD chose each cell's endings and arrangement. Our DFT code then relaxed all but the semiconductor's middle in r²SCAN (PAW, 480 eV). A barrier joins r²SCAN's Fermi level to the bulk's HSE06 band edges through the electrostatic potential in that middle, with spin–orbit coupling in the valence edge. It is the named face's, and the interface energy is the mean of that face's and the opposite one's. The interface energy is against the bulk semiconductor and the strained contact, whose strain energy is the learned potential's, at the chemical potentials given, which are in the middle of any range that is left free, and against the pure element for any added atoms. That with no reservoir has each cell at the potentials that favour it least, of those that the two crystals allow. A relaxation has settled once its forces are under 0.12 eV/Å and the next step promises under 0.03 eV, or once they are under 0.35 eV/Å and two steps have gained under 0.03 eV.", "check_against_measurements": {"summary": "This method failed its comparison with measurements on such contacts. Against published electron barriers of 13 contacts on GaN and AlN, it was 1.16 eV off (root mean square), though studies of n-type and p-type layers differ by more than that among themselves. Within one study, the difference between two contacts was 1.00 eV off, which is worse than the 0.42 eV of predicting none. AlGaN₂, BN, most compounds and interface energies are unchecked. That comparison came before the search was made to favour stoichiometric faces, and a rerun of most of its cases was still worse than predicting none. The calculated gaps of GaN and AlN are 3.15 and 5.61 eV, against a measured 3.43 (Liu et al., MRS Proceedings) and 6.02 (Physical Review B 82, 075208, 2010). So these values are this method's, and aren't known to be a real contact's.", "properties": {}}, "notes": ["on this polar face the barrier is rough, as the potential's slope in the semiconductor's middle is followed in a straight line to the face", "every interface is clean and at 0 K; the search lets the outer 3 to 4 Å of each crystal mix, which for a reactive metal can take up most or all of the contact, as that may be only 11 Å thick", "the search is short and can miss the lowest arrangement, and the barriers have no image lowering or band bending", "the k-mesh is shifted to leave out the zone's centre, so states at a band's very edge aren't sampled; a negative barrier means that the Fermi level lies in the band, and its size is rough", "VASP supplied the band edges' small steps from the k-mesh to the true extrema, and the spin–orbit shift", "in choosing the cells, any more or less N than a stoichiometric face has was priced at whichever end of the semiconductor's range of chemical potentials favours it least", "the search could add or remove outer atoms, so the element that meets the contact needn't be the one that usually ends this face"], "electron_barrier_eV": 2.72, "hole_barrier_eV": 2.89, "hse06_band_gap_eV": 5.61, "interface_energy_J_per_m2": 2.16, "interface_energy_with_no_reservoir_J_per_m2": 2.21, "values_are": "means over the cells", "cells_without_a_result": 0, "barrier_standard_error_eV": 0.19, "barrier_standard_error_is": "from the 0.27 eV by which such a contact's cells usually scatter", "chemical_potentials_against_the_elements_eV": {"Al": -1.63, "N": -1.63, "Zr": -1.72, "Pd": -0.57}, "cells": [{"contact_face": "(10-10)", "contact_strains_percent": [0.4, -4.7], "area_angstrom2": 50.1, "formula": "Al54N54Pd40Zr13", "electron_barrier_eV": 2.62, "hole_barrier_eV": 2.99, "interface_energy_J_per_m2": 2.34, "rough_electron_barrier_at_the_opposite_face_eV": 2.53, "k_mesh": [6, 4, 1], "largest_force_eV_per_angstrom": 0.066, "relaxation_settled": true, "thickest_mixed_layer_angstrom": 0.0, "contact_atoms": 53, "contact_atoms_over_3.6_angstrom_from_the_semiconductors": 40, "structure_from_the_learned_potential": {"lattice_angstrom": [[0.0, 5.38, 0.0], [-9.318, 0.0, 0.0], [1.568, 0.726, 39.781]], "species": ["Pd", "Pd", "Pd", "Pd", "Pd", "Pd", "Pd", "Zr", "Zr", "N", "N", "N", "N", "N", "N", "Al", "Al", "Al", "Al", "Al", "Al", "N", "N", "N", "N", "N", "N", "Al", "Al", "Al", "Al", "Al", "Al", "N", "N", "N", "N", "N", "N", "Al", "Al", "Al", "Al", "Al", "Al", "N", "N", "N", "N", "N", "N", "Al", "Al", "Al", "Al", "Al", "Al", "N", "N", "N", "N", "N", "N", "Al", "Al", "Al", "Al", "Al", "Al", "N", "N", "N", "N", "N", "N", "Al", "Al", "Al", "Al", "Al", "Al", "N", "N", "N", "N", "N", "N", "Al", "Al", "Al", "Al", "Al", "Al", "N", "N", "N", "N", "N", "N", "Al", "Al", "Al", "Al", "Al", "Al", "N", "N", "N", "N", "N", "N", "Al", "Al", "Al", "Al", "Al", "Al", "Pd", "Pd", "Pd", "Pd", "Pd", "Zr", "Pd", "Pd", "Zr", "Zr", "Pd", "Pd", "Pd", "Pd", "Zr", "Pd", "Pd", "Pd", "Pd", "Pd", "Pd", "Zr", "Pd", "Pd", "Pd", "Zr", "Zr", "Pd", "Pd", "Pd", "Zr", "Pd", "Pd", "Pd", "Pd", "Pd", "Pd", "Zr", "Pd", "Pd", "Pd", "Zr", "Zr", "Pd"], "cartesian_positions_angstrom": [[-3.105, 2.432, -14.23], [-3.108, 5.182, -14.11], [-7.764, 3.646, -13.3], [-0.727, 5.11, -12.62], [-5.353, 2.38, -12.618], [-5.482, 5.109, -12.618], [-0.857, 2.383, -12.614], [-7.766, 1.103, -11.898], [-3.108, 3.718, -11.76], [-6.285, 0.052, -10.329], [-9.246, 0.053, -10.326], [-4.579, 2.736, -10.301], [-1.635, 2.736, -10.303], [-7.765, 2.585, -10.258], [-3.106, 5.277, -10.232], [-7.766, 4.406, -9.722], [-3.106, 1.698, -9.664], [-6.141, 1.826, -9.647], [-0.072, 1.827, -9.648], [-4.75, 4.528, -9.63], [-1.463, 4.528, -9.63], [-7.764, 4.471, -7.813], [-3.106, 1.779, -7.782], [-6.192, 1.797, -7.774], [-0.02, 1.797, -7.773], [-4.682, 4.487, -7.763], [-1.531, 4.487, -7.763], [-7.765, 2.688, -7.183], [-3.106, 5.371, -7.168], [-6.229, 0.001, -7.163], [-9.301, 0.0, -7.163], [-4.651, 2.689, -7.158], [-1.561, 2.689, -7.158], [-6.218, 5.379, -5.278], [-7.765, 2.689, -5.29], [-3.106, 5.376, -5.282], [-4.656, 2.689, -5.275], [0.006, -0.0, -5.279], [-1.556, 2.689, -5.275], [-7.765, 4.479, -4.672], [0.001, 1.794, -4.676], [-4.661, 4.483, -4.674], [-6.214, 1.794, -4.676], [-1.552, 4.483, -4.674], [-3.106, 1.79, -4.671], [-7.765, 4.483, -2.781], [0.0, 1.793, -2.781], [-4.659, 4.483, -2.781], [-6.212, 1.793, -2.781], [-1.553, 4.483, -2.781], [-3.106, 1.793, -2.781], [-6.212, 5.38, -2.193], [-7.765, 2.69, -2.193], [-3.106, 5.38, -2.193], [-4.659, 2.69, -2.193], [0.0, 0.0, -2.193], [-1.553, 2.69, -2.193], [-6.212, 5.38, -0.294], [-7.765, 2.69, -0.294], [-3.106, 5.38, -0.294], [-4.659, 2.69, -0.294], [0.0, 0.0, -0.294], [-1.553, 2.69, -0.294], [-7.765, 4.483, 0.294], [0.0, 1.793, 0.294], [-4.659, 4.483, 0.294], [-6.212, 1.793, 0.294], [-1.553, 4.483, 0.294], [-3.106, 1.793, 0.294], [-7.765, 4.483, 2.193], [0.0, 1.793, 2.193], [-4.659, 4.483, 2.193], [-6.212, 1.793, 2.193], [-1.553, 4.483, 2.193], [-3.106, 1.793, 2.193], [-6.212, 5.38, 2.781], [-7.765, 2.69, 2.781], [-3.106, 5.38, 2.781], [-4.659, 2.69, 2.781], [0.0, 0.0, 2.781], [-1.553, 2.69, 2.781], [-6.212, 5.379, 4.688], [-7.762, 2.691, 4.692], [-3.11, 5.38, 4.692], [-4.661, 2.692, 4.692], [0.004, 0.001, 4.692], [-1.553, 2.687, 4.683], [-7.76, 4.484, 5.268], [0.0, 1.797, 5.261], [-4.664, 4.484, 5.269], [-6.212, 1.79, 5.263], [-1.553, 4.48, 5.251], [-3.107, 1.797, 5.262], [-1.552, 4.476, 7.154], [-9.314, 1.803, 7.178], [-3.109, 1.803, 7.178], [-6.211, 1.785, 7.181], [-4.667, 4.484, 7.192], [-7.755, 4.486, 7.191], [-0.01, 0.001, 7.716], [-3.095, 0.002, 7.716], [-7.753, 2.689, 7.739], [-4.669, 2.688, 7.742], [-1.552, 2.696, 7.744], [-6.211, 0.006, 7.775], [-0.029, 0.006, 9.616], [-3.078, 0.006, 9.615], [-7.73, 2.682, 9.68], [-4.694, 2.681, 9.686], [-1.552, 2.685, 9.687], [-6.211, 5.374, 9.748], [-9.303, 1.79, 10.218], [-3.119, 1.789, 10.221], [-7.816, 4.493, 10.239], [-4.608, 4.494, 10.241], [-1.555, 4.482, 10.32], [-6.215, 1.776, 10.367], [-3.935, 3.153, 12.379], [-8.461, 3.157, 12.383], [-8.486, 0.483, 12.388], [-3.918, 0.476, 12.393], [-1.541, 4.517, 12.896], [-1.54, 1.848, 13.198], [-6.2, 0.488, 13.898], [-6.196, 3.14, 13.933], [-8.519, 4.491, 14.794], [-3.872, 4.49, 14.795], [-3.874, 1.804, 14.864], [-8.523, 1.806, 14.863], [-1.538, 3.137, 15.656], [-1.539, 0.481, 15.648], [-6.201, 1.813, 16.388], [-6.198, 4.506, 16.478], [-3.863, 0.463, 17.31], [-3.868, 3.159, 17.312], [-8.531, 0.463, 17.312], [-8.528, 3.161, 17.314], [-1.539, 1.811, 18.106], [-1.542, 4.501, 18.172], [-6.197, 3.178, 18.928], [-6.196, 0.45, 18.928], [-8.519, 4.502, 19.792], [-3.873, 1.81, 19.785], [-8.518, 1.811, 19.787], [-3.876, 4.502, 19.793], [-1.537, 0.454, 20.636], [-1.539, 3.174, 20.641], [-6.2, 4.497, 21.511], [-6.197, 1.809, 21.453], [-3.857, 3.151, 22.264], [-3.865, 0.47, 22.27], [-8.536, 3.15, 22.266], [-8.53, 0.471, 22.271], [-1.538, 4.512, 23.06], [-1.541, 1.806, 23.18], [-6.197, 0.488, 23.914], [-6.196, 3.125, 23.89], [-8.494, 1.81, 24.761], [-3.894, 4.501, 24.763], [-8.497, 4.5, 24.765], [-3.903, 1.812, 24.762]]}, "structure_relaxed_in_r2scan": {"lattice_angstrom": [[0.0, 5.38, 0.0], [-9.318, 0.0, 0.0], [1.567, 0.728, 39.69]], "species": ["Pd", "Pd", "Pd", "Pd", "Pd", "Pd", "Pd", "Zr", "Zr", "N", "N", "N", "N", "N", "N", "Al", "Al", "Al", "Al", "Al", "Al", "N", "N", "N", "N", "N", "N", "Al", "Al", "Al", "Al", "Al", "Al", "N", "N", "N", "N", "N", "N", "Al", "Al", "Al", "Al", "Al", "Al", "N", "N", "N", "N", "N", "N", "Al", "Al", "Al", "Al", "Al", "Al", "N", "N", "N", "N", "N", "N", "Al", "Al", "Al", "Al", "Al", "Al", "N", "N", "N", "N", "N", "N", "Al", "Al", "Al", "Al", "Al", "Al", "N", "N", "N", "N", "N", "N", "Al", "Al", "Al", "Al", "Al", "Al", "N", "N", "N", "N", "N", "N", "Al", "Al", "Al", "Al", "Al", "Al", "N", "N", "N", "N", "N", "N", "Al", "Al", "Al", "Al", "Al", "Al", "Pd", "Pd", "Pd", "Pd", "Pd", "Zr", "Pd", "Pd", "Zr", "Zr", "Pd", "Pd", "Pd", "Pd", "Zr", "Pd", "Pd", "Pd", "Pd", "Pd", "Pd", "Zr", "Pd", "Pd", "Pd", "Zr", "Zr", "Pd", "Pd", "Pd", "Zr", "Pd", "Pd", "Pd", "Pd", "Pd", "Pd", "Zr", "Pd", "Pd", "Pd", "Zr", "Zr", "Pd"], "cartesian_positions_angstrom": [[-3.106, 2.397, -14.163], [-3.106, 5.161, -14.043], [-7.764, 3.612, -13.27], [-0.674, 5.103, -12.561], [-5.311, 2.368, -12.531], [-5.537, 5.103, -12.56], [-0.9, 2.369, -12.532], [-7.764, 1.186, -11.978], [-3.105, 3.796, -11.771], [-6.266, 0.048, -10.278], [-9.264, 0.048, -10.278], [-4.592, 2.743, -10.265], [-1.62, 2.743, -10.265], [-7.765, 2.594, -10.239], [-3.106, 5.292, -10.18], [-7.765, 4.423, -9.733], [-3.106, 1.719, -9.669], [-6.149, 1.824, -9.651], [-0.063, 1.824, -9.651], [-4.749, 4.53, -9.615], [-1.462, 4.53, -9.614], [-7.765, 4.474, -7.794], [-3.106, 1.786, -7.763], [-6.194, 1.798, -7.754], [-0.017, 1.798, -7.754], [-4.679, 4.487, -7.733], [-1.533, 4.486, -7.732], [-7.765, 2.691, -7.19], [-3.106, 5.375, -7.173], [-6.23, 0.002, -7.169], [-9.299, 0.002, -7.169], [-4.652, 2.69, -7.16], [-1.56, 2.689, -7.16], [-6.219, 5.381, -5.269], [-7.765, 2.69, -5.281], [-3.106, 5.378, -5.272], [-4.656, 2.69, -5.264], [0.007, 0.002, -5.269], [-1.556, 2.69, -5.264], [-7.765, 4.48, -4.679], [0.002, 1.795, -4.683], [-4.661, 4.485, -4.683], [-6.214, 1.795, -4.683], [-1.551, 4.485, -4.683], [-3.106, 1.791, -4.677], [-7.765, 4.483, -2.781], [0.0, 1.793, -2.781], [-4.659, 4.483, -2.781], [-6.212, 1.793, -2.781], [-1.553, 4.483, -2.781], [-3.106, 1.793, -2.781], [-6.212, 5.38, -2.193], [-7.765, 2.69, -2.193], [-3.106, 5.38, -2.193], [-4.659, 2.69, -2.193], [0.0, 0.0, -2.193], [-1.553, 2.69, -2.193], [-6.212, 5.38, -0.294], [-7.765, 2.69, -0.294], [-3.106, 5.38, -0.294], [-4.659, 2.69, -0.294], [0.0, 0.0, -0.294], [-1.553, 2.69, -0.294], [-7.765, 4.483, 0.294], [0.0, 1.793, 0.294], [-4.659, 4.483, 0.294], [-6.212, 1.793, 0.294], [-1.553, 4.483, 0.294], [-3.106, 1.793, 0.294], [-7.765, 4.483, 2.193], [0.0, 1.793, 2.193], [-4.659, 4.483, 2.193], [-6.212, 1.793, 2.193], [-1.553, 4.483, 2.193], [-3.106, 1.793, 2.193], [-6.212, 5.38, 2.781], [-7.765, 2.69, 2.781], [-3.106, 5.38, 2.781], [-4.659, 2.69, 2.781], [0.0, 0.0, 2.781], [-1.553, 2.69, 2.781], [-6.212, 5.379, 4.679], [-7.763, 2.692, 4.682], [-3.108, 5.381, 4.682], [-4.66, 2.691, 4.682], [0.002, 0.001, 4.682], [-1.553, 2.687, 4.676], [-7.762, 4.484, 5.274], [0.0, 1.796, 5.27], [-4.661, 4.484, 5.274], [-6.212, 1.79, 5.269], [-1.553, 4.479, 5.262], [-3.106, 1.796, 5.271], [-1.553, 4.475, 7.152], [-9.316, 1.802, 7.172], [-3.107, 1.802, 7.173], [-6.211, 1.786, 7.17], [-4.663, 4.483, 7.178], [-7.76, 4.483, 7.178], [-0.011, -0.0, 7.744], [-3.095, -0.0, 7.745], [-7.756, 2.688, 7.757], [-4.668, 2.688, 7.759], [-1.553, 2.695, 7.773], [-6.211, 0.001, 7.783], [-0.028, -0.002, 9.623], [-3.079, -0.001, 9.624], [-7.732, 2.68, 9.671], [-4.692, 2.68, 9.674], [-1.552, 2.687, 9.69], [-6.211, 5.375, 9.707], [-9.305, 1.788, 10.249], [-3.117, 1.789, 10.248], [-7.8, 4.496, 10.275], [-4.624, 4.495, 10.279], [-1.554, 4.481, 10.389], [-6.213, 1.771, 10.34], [-3.965, 3.161, 12.374], [-8.431, 3.163, 12.374], [-8.491, 0.466, 12.376], [-3.907, 0.461, 12.377], [-1.539, 4.505, 12.954], [-1.539, 1.838, 13.191], [-6.199, 0.469, 13.87], [-6.198, 3.129, 13.924], [-8.514, 4.478, 14.77], [-3.879, 4.478, 14.772], [-3.866, 1.79, 14.85], [-8.53, 1.79, 14.85], [-1.539, 3.125, 15.651], [-1.539, 0.468, 15.644], [-6.198, 1.796, 16.358], [-6.198, 4.493, 16.476], [-3.864, 0.45, 17.299], [-3.868, 3.145, 17.296], [-8.531, 0.45, 17.299], [-8.527, 3.145, 17.296], [-1.539, 1.799, 18.096], [-1.539, 4.49, 18.146], [-6.198, 3.165, 18.902], [-6.198, 0.433, 18.904], [-8.521, 4.488, 19.775], [-3.875, 1.798, 19.777], [-8.52, 1.798, 19.777], [-3.874, 4.488, 19.775], [-1.539, 0.438, 20.631], [-1.539, 3.162, 20.634], [-6.198, 4.487, 21.474], [-6.198, 1.796, 21.426], [-3.86, 3.139, 22.25], [-3.866, 0.456, 22.252], [-8.536, 3.139, 22.25], [-8.53, 0.456, 22.252], [-1.539, 4.501, 23.046], [-1.539, 1.795, 23.149], [-6.198, 0.48, 23.884], [-6.198, 3.101, 23.862], [-8.487, 1.802, 24.755], [-3.897, 4.488, 24.734], [-8.497, 4.488, 24.734], [-3.909, 1.802, 24.756]]}}, {"contact_face": "(0001)", "contact_strains_percent": [-4.7, -4.7], "area_angstrom2": 25.1, "formula": "Al27N27Pd24Zr8", "electron_barrier_eV": 2.82, "hole_barrier_eV": 2.79, "interface_energy_J_per_m2": 1.99, "rough_electron_barrier_at_the_opposite_face_eV": 2.66, "k_mesh": [6, 6, 1], "largest_force_eV_per_angstrom": 0.019, "relaxation_settled": true, "thickest_mixed_layer_angstrom": 0.0, "contact_atoms": 32, "contact_atoms_over_3.6_angstrom_from_the_semiconductors": 24, "structure_from_the_learned_potential": {"lattice_angstrom": [[0.0, 5.38, 0.0], [-4.659, -2.69, 0.0], [-1.583, -0.883, 42.195]], "species": ["Zr", "Pd", "Pd", "Pd", "Pd", "Pd", "Pd", "Zr", "N", "N", "N", "Al", "Al", "Al", "N", "N", "N", "Al", "Al", "Al", "N", "N", "N", "Al", "Al", "Al", "N", "N", "N", "Al", "Al", "Al", "N", "N", "N", "Al", "Al", "Al", "N", "N", "N", "Al", "Al", "Al", "N", "N", "N", "Al", "Al", "Al", "N", "N", "N", "Al", "Al", "Al", "N", "N", "N", "Al", "Al", "Al", "Pd", "Pd", "Pd", "Zr", "Zr", "Pd", "Pd", "Pd", "Pd", "Pd", "Pd", "Zr", "Zr", "Pd", "Pd", "Pd", "Pd", "Pd", "Pd", "Zr", "Zr", "Pd", "Pd", "Pd"], "cartesian_positions_angstrom": [[-3.108, -1.803, -14.978], [-0.751, 2.228, -14.865], [-0.796, 4.9, -14.862], [-3.118, 0.913, -14.864], [-0.006, 0.836, -12.594], [-2.278, 2.263, -12.598], [-2.379, -0.418, -12.594], [-4.66, 0.893, -11.87], [-3.186, 0.043, -10.29], [-4.659, 2.595, -10.289], [-1.474, 2.732, -10.287], [-1.627, -0.858, -9.658], [-4.659, -0.986, -9.658], [-3.032, 1.832, -9.658], [-1.567, -0.89, -7.78], [-4.658, -0.914, -7.78], [-3.092, 1.8, -7.78], [-0.0, 5.37, -7.165], [-3.113, 0.003, -7.165], [-1.546, 2.693, -7.166], [-3.108, 0.0, -5.28], [-0.0, -0.004, -5.28], [-1.551, 2.69, -5.28], [-0.0, 1.791, -4.674], [-1.554, 4.483, -4.674], [-3.105, 1.793, -4.674], [0.0, 1.793, -2.781], [-1.553, 4.483, -2.781], [-3.106, 1.793, -2.781], [-3.106, 0.0, -2.193], [0.0, 0.0, -2.193], [-1.553, 2.69, -2.193], [-3.106, 0.0, -0.294], [0.0, 0.0, -0.294], [-1.553, 2.69, -0.294], [0.0, 1.793, 0.294], [-1.553, 4.483, 0.294], [-3.106, 1.793, 0.294], [0.0, 1.793, 2.193], [-1.553, 4.483, 2.193], [-3.106, 1.793, 2.193], [-3.106, 0.0, 2.781], [0.0, 0.0, 2.781], [-1.553, 2.69, 2.781], [-3.106, 0.0, 4.695], [0.0, 0.0, 4.682], [-1.553, 2.69, 4.692], [-0.001, 1.787, 5.262], [-1.547, 4.486, 5.263], [-3.11, 1.798, 5.262], [-0.002, 1.782, 7.179], [-3.116, 1.803, 7.179], [-1.54, 4.488, 7.18], [-3.105, 0.002, 7.714], [-1.552, 2.691, 7.724], [-4.659, -2.688, 7.776], [-3.105, 0.002, 9.609], [-1.552, 2.69, 9.635], [-4.659, 2.691, 9.773], [-4.643, -0.846, 10.265], [-1.602, -0.91, 10.261], [-3.071, 1.759, 10.266], [-0.05, 2.7, 12.697], [-2.354, 4.02, 12.694], [-2.344, 1.365, 12.705], [-0.03, 0.002, 13.032], [-3.14, 0.001, 15.125], [-0.82, 4.018, 15.26], [-3.117, 2.695, 15.262], [-0.823, 1.367, 15.264], [-2.366, 1.344, 17.647], [-0.028, 2.692, 17.647], [-2.365, -1.338, 17.65], [-0.034, 0.002, 17.718], [-1.586, 2.693, 20.074], [-3.906, 1.332, 20.077], [-3.906, -1.322, 20.078], [-1.608, 0.005, 20.078], [-2.363, -1.339, 22.487], [-0.029, 2.695, 22.49], [-2.362, 1.347, 22.49], [-0.033, 0.004, 22.482], [-3.14, 0.002, 25.021], [-0.826, 4.022, 24.876], [-3.116, 2.69, 24.876], [-0.818, 1.372, 24.877]]}, "structure_relaxed_in_r2scan": {"lattice_angstrom": [[0.0, 5.38, 0.0], [-4.659, -2.69, 0.0], [-1.587, -0.888, 42.093]], "species": ["Zr", "Pd", "Pd", "Pd", "Pd", "Pd", "Pd", "Zr", "N", "N", "N", "Al", "Al", "Al", "N", "N", "N", "Al", "Al", "Al", "N", "N", "N", "Al", "Al", "Al", "N", "N", "N", "Al", "Al", "Al", "N", "N", "N", "Al", "Al", "Al", "N", "N", "N", "Al", "Al", "Al", "N", "N", "N", "Al", "Al", "Al", "N", "N", "N", "Al", "Al", "Al", "N", "N", "N", "Al", "Al", "Al", "Pd", "Pd", "Pd", "Zr", "Zr", "Pd", "Pd", "Pd", "Pd", "Pd", "Pd", "Zr", "Zr", "Pd", "Pd", "Pd", "Pd", "Pd", "Pd", "Zr", "Zr", "Pd", "Pd", "Pd"], "cartesian_positions_angstrom": [[-3.095, -1.795, -14.921], [-0.737, 2.24, -14.816], [-0.782, 4.904, -14.817], [-3.115, 0.923, -14.812], [0.011, 0.805, -12.558], [-2.241, 2.271, -12.551], [-2.388, -0.412, -12.559], [-4.644, 0.89, -11.905], [-3.176, 0.04, -10.249], [-4.657, 2.608, -10.247], [-1.483, 2.73, -10.252], [-1.619, -0.859, -9.658], [-4.658, -0.976, -9.656], [-3.038, 1.833, -9.655], [-1.566, -0.89, -7.756], [-4.66, -0.91, -7.756], [-3.094, 1.8, -7.755], [-0.001, 5.372, -7.171], [-3.112, 0.003, -7.17], [-1.547, 2.694, -7.17], [-3.109, 0.001, -5.27], [-0.0, -0.003, -5.27], [-1.551, 2.691, -5.27], [-0.0, 1.792, -4.68], [-1.554, 4.484, -4.68], [-3.105, 1.794, -4.681], [0.0, 1.793, -2.781], [-1.553, 4.483, -2.781], [-3.106, 1.793, -2.781], [-3.106, 0.0, -2.193], [0.0, 0.0, -2.193], [-1.553, 2.69, -2.193], [-3.106, 0.0, -0.294], [0.0, 0.0, -0.294], [-1.553, 2.69, -0.294], [0.0, 1.793, 0.294], [-1.553, 4.483, 0.294], [-3.106, 1.793, 0.294], [0.0, 1.793, 2.193], [-1.553, 4.483, 2.193], [-3.106, 1.793, 2.193], [-3.106, 0.0, 2.781], [0.0, 0.0, 2.781], [-1.553, 2.69, 2.781], [-3.108, 0.0, 4.686], [-0.002, 0.0, 4.672], [-1.555, 2.69, 4.686], [-0.001, 1.786, 5.272], [-1.548, 4.488, 5.271], [-3.115, 1.797, 5.272], [-0.002, 1.778, 7.172], [-3.123, 1.801, 7.172], [-1.543, 4.492, 7.172], [-3.109, 0.001, 7.74], [-1.556, 2.691, 7.734], [-4.663, -2.689, 7.81], [-3.109, 0.001, 9.615], [-1.557, 2.691, 9.606], [-4.663, 2.691, 9.792], [-4.662, -0.83, 10.29], [-1.613, -0.929, 10.29], [-3.055, 1.763, 10.287], [-0.046, 2.685, 12.721], [-2.325, 4.018, 12.722], [-2.341, 1.373, 12.718], [-0.015, 0.003, 12.984], [-3.128, -0.001, 15.083], [-0.806, 4.013, 15.261], [-3.1, 2.692, 15.259], [-0.815, 1.365, 15.26], [-2.355, 1.343, 17.633], [-0.016, 2.691, 17.634], [-2.355, -1.337, 17.634], [-0.023, 0.001, 17.667], [-1.575, 2.696, 20.046], [-3.892, 1.327, 20.045], [-3.894, -1.321, 20.044], [-1.602, 0.005, 20.044], [-2.358, -1.338, 22.455], [-0.02, 2.692, 22.456], [-2.356, 1.344, 22.452], [-0.026, 0.001, 22.432], [-3.133, 0.003, 24.954], [-0.817, 4.016, 24.823], [-3.105, 2.691, 24.822], [-0.814, 1.371, 24.824]]}}], "notes_on_the_results": {"notes": ["the search could add or remove atoms at the chemical potentials given, as if from a reservoir, and the interface energy includes what that gained; had the two crystals been their only source, with pure elements left over, the same cells would give 2.21 J/m², or less if those elements reacted in turn"]}, "run_times": ["structure search with the learned potential PET-MAD, 2 runs (86 to 161 atoms): 437 to 696 s each on 16 vCPUs (AMD EPYC).", "r²SCAN relaxation in our DFT code, 2 runs (86 to 161 atoms): 250 to 586 s each on 16 vCPUs (Intel Xeon).", "r²SCAN single point in our DFT code (161 atoms): 1,463 s on 16 vCPUs (Intel Xeon).", "r²SCAN single point in our DFT code (86 atoms): 98 s on 16 vCPUs (AMD EPYC)."]}